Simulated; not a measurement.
{"formula": "CaPd2Si2", "space_group": "I4/mmm", "property": "barrier to an atom's migration", "of": {"atom": "Pd", "mechanism": "interstitial", "path": "the easiest"}, "method": {"name": "r²SCAN in a supercell, on paths from nudged elastic bands in the learned potential PET-MAD", "program": "The DFT code, with UPET 0.3.1 and ASE 3.30 for the paths", "known_error": ""}, "notes": ["The barrier is the least energy, above the lowest form of one isolated interstitial, at which the hops that were found join into an endless path. The energy to make the interstitial, its binding to other defects, and zero-point motion are left out.", "The supercell has 45 atoms and repeats every 9.9 Å, with the crystal's lattice held. The interstitial is neutral, since the crystal is a metal.", "The potential's own figures and the hops' lengths come from structures that the learned potential PET-MAD relaxed and DFT didn't. The potential was trained on r²SCAN.", "Within one search, any second potential only recalculates the energies, with no atom moved, and its figures aren't given here.", "The search follows a limited number of forms and hops, and can miss a lower path.", "Fixed settings of the search for hops, unless a run says otherwise: BFGS relaxes the defect's forms to 0.015 eV/Å or for 150 steps, whichever comes first. Each hop is first relaxed halfway along, in up to 5 of the roomiest ways past the atoms in between. Only hops that may bear on a barrier, and a few more, get a band, by one of those ways. Another way gets one only if its middle lies below that band's top, so a lower way can be missed. A band starts with 5 to 9 images between its ends, and has springs of 1 eV/Å² and the improved tangent. FIRE moves it to 0.3 eV/Å or for 25 steps, and then, with its top image climbing and looser limits for the others, to 0.04 eV/Å or for 80 steps. A band that passes a resting place is split there. A top image that hasn't settled is then moved on its own, by BFGS. A hop is given up if its ends relax to other places, if over 0.12 eV/Å is left on its top image, or if an atom jumps over 2.2 Å between images. In a larger cell BFGS relaxes each form and saddle to 0.01 eV/Å or for 110 steps, with a saddle kept from moving along its unstable mode, or along its band if none is found. It counts as lost there if its fastest atom's distance to one of its 4 nearest neighbours changes by over 0.3 Å. Any band still running 120 minutes into the search is stopped, and so is any relaxation at 180 minutes.", "Fixed settings of the denser bands in PET-MAD: up to 12 hops that still have no saddle, and may decide the easiest path or the barrier that was asked for, get such bands from two starts, and keep the lower. Those have 7 to 35 images between their ends, whatever number the run has set, and springs of 5 eV/Å². FIRE moves them whole for up to 250 steps, and only then do their top images climb, by BFGS. They are given up 220 minutes into the search, and in this potential the search's other two limits on time are 180 minutes longer than usual.", "Fixed settings of DFT's correction of a hop: it takes up to 10 quasi-Newton steps, which start from the potential's force constants and move no atom over 0.2 Å. They end once the next is predicted to change the energy by under 0.02 eV, or 0.06 after the last that is allowed, and that change is added. A saddle whose first forces reach 0.15 eV/Å (rms) is also tested by a step off it, if any step is left."], "caution": "Some of these results are doubtful; see the notes after them.", "values": {"barrier_eV": 0.53, "path_crosses_the_crystal": "in the ab plane", "hops_calculated_in_DFT": [{"between": "form A and form B", "length_Å": 1.66, "saddle_above_the_lowest_form_eV": 0.53}], "energy_above_the_lowest_form_eV": {"form A": 0.0, "form B": 0.53}, "by_the_learned_potential_alone": {"barrier_without_size_correction_eV": null, "energies_along_the_limiting_hop_without_size_correction_eV": [0.0, 0.11, 0.19, 0.24, 0.32, 0.37, 0.37]}}, "structure": {"cell": {"a": 4.189, "c": 9.893}, "sites": [["Ca", "2a", 0, 0, 0], ["Pd", "4d", 0, 0.5, 0.25], ["Si", "4e", 0, 0, 0.3792]], "relaxed_in": "r²SCAN", "starting_structure": "a calculated one from the Materials Project"}, "ground_state": {"method": "r²SCAN", "program": "dft", "energy_above_hull_meV_per_atom": 0, "magnetic_order": "none"}, "notes_on_the_results": {"notes": ["As the potential relaxes it in this supercell, without DFT, the interstitial can rest in several forms. Form A is at (0.00, 0.50, 0.50), with 4 Si at 2.45 Å, 2 Ca at 2.54 Å and 2 Pd at 2.64 Å. Form B, which is 0.37 eV higher, is at (0.12, 0.12, 0.50), with 2 Si at 2.22 Å and 3 Ca at 2.62 to 3.02 Å.", "For the interstitial and the saddle, DFT's energy is that of a structure which the potential relaxed and DFT didn't, since DFT's forces on it were already small.", "The barrier isn't corrected for the strain between the defect and its periodic copies, which is often worth 0.1 eV. The potential's correction, from a cell of 270 atoms (17.3 Å), wasn't applied, since its energies shift there against each other by up to 0.21 eV, which is more than strain would explain, so the cell's size may matter more than usual.", "In the potential the limiting hop only rises, with no saddle, so its top is the interstitial at its upper end.", "On the potential's interstitial and saddle, r²SCAN found forces of 0.07 eV/Å (rms), for which the change from relaxing, under 0.02 eV, was only estimated.", "Of 21 candidate hops, the potential has a finished band for 18. The search dropped 1 of the 21 beforehand, for lying over about 5 eV halfway or for sliding to another resting place. With no correction for the cell's size, it has the limiting hop's top at 0.37 eV. The lowest hop that this calculation left to the potential is one from form A to form A, in which 2 atoms move together, by 2.48 and 2.47 Å, with its top at 1.38 eV. Those with no finished band include one from form A to form A, of 4.19 Å along a, whose roughly relaxed middle lies at 2.00 eV.", "Joining hops into one network in all three directions takes 1.49 eV, by a calculation that rests partly on structures which only the potential relaxed.", "The potential's own barrier has no value, since the interstitial's forms shift against each other by 0.21 eV between supercells of 45 and 270 atoms. Taken as they stand, its energies give 0.37 eV in this supercell."]}, "run_times": {"this_property": ["The learned potential PET-MAD, relaxations and nudged elastic bands for an interstitial's hops, then single points of the smaller cell in PET-OMat (46 atoms, at least 18 paths, minima and saddles relaxed again with 271 atoms): 19 min on 16 vCPUs (AMD EPYC).", "The learned potential PET-MAD, finite-difference Hessian to precondition DFT's steps, 3 runs (46 atoms): 32 s each on 4 vCPUs (AMD EPYC), summing to 96 s.", "r²SCAN single point, 4 runs (46 atoms, 96 k-points): 35 to 98 s each on 16 vCPUs, summing to 4.4 min.", "Together these used 6.3 vCPU-hours."]}}